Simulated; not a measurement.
{"formula": "Rb2Sr2NpO6", "space_group": "C2/m", "property": "Bader charges", "method": {"name": "r²SCAN+U (U = 1 eV on Np), with Bader's analysis of the density", "program": "our DFT code", "known_error": "In our tests on over 100 crystals, our DFT code's and VASP's mean charges of an element differed by 0.01 e in the median, and by about 0.3 e at most, in perchlorates, where our DFT code's match a calculation with all the electrons."}, "notes": ["A Bader charge is not an oxidation state: in a salt it's usually smaller, and in an alloy it also counts how the atoms share the space.", "Our own script averages the atoms' charges, and gives any maximum of the density on a bond between two like atoms of a non-metal or metalloid to those atoms.", "The values leave out spin–orbit coupling.", "The remaining notes are on the crystal's structure and ground state.", "The ground state's moments on neptunium are the spins alone, without the orbital moments that spin–orbit coupling brings. The real moments on neptunium, and their order, may be quite different, or they may vanish.", "With spin–orbit coupling a gap in r²SCAN+U is usually too narrow, so it needn't be nearer the real one than the gap without.", "r²SCAN+U can choose the wrong magnetic order, or give one to a crystal that really has none."], "caution": "The crystal's structure or ground state is in some doubt; see the notes after the results.", "values": {"mean_charges_e": {"Rb": 0.84, "Sr": 1.58, "Np": 2.74, "O": -1.27}, "mean_basin_volumes_Å3": {"Rb": 26.7, "Sr": 17.6, "Np": 14.3, "O": 17.7}}, "structure": {"cell": {"a": 6.322, "b": 10.646, "c": 6.868, "beta": 107.48}, "sites": [["Rb", "4g", 0, 0.171, 0], ["Sr", "4h", 0, 0.337, 0.5], ["Np", "2c", 0, 0, 0.5], ["O", "4i", 0.2162, 0, 0.3244], ["O", "8j", 0.194, 0.1448, 0.6699]], "relaxed_in": "r²SCAN+U (U = 1 eV on Np)", "starting_structure": "a calculated one from the Alexandria database"}, "ground_state": {"method": "r²SCAN+U", "program": "our DFT code", "energy_above_hull_meV_per_atom": 15, "magnetic_order": "ferromagnetic", "kind_of_order_is_decided_in_this_method": false}, "notes_on_the_results": {"notes": ["The basins leave out 5% of the cell, where the density is under 0.001 electrons per bohr³.", "The remaining notes are on the crystal's structure and ground state.", "The magnetic order is undecided, since the lowest states are too close to rank with confidence."]}, "run_times": {"this_property": ["Our DFT code, r²SCAN+U single point with Bader charges (11 atoms, 192 k-points, spin-polarised): 12 s on 16 vCPUs (AMD EPYC)."]}}